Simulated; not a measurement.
{"formula": "NaAuNpSe3", "space_group": "Cmcm", "property": "effective masses", "method": {"name": "r²SCAN+rVV10 without spin–orbit coupling or phonons, as the bare bands' conductivity masses, averaged over each edge's carriers at 300 K", "program": "The DFT code and BoltzTraP2 26.3.1", "known_error": "We have no test on magnets or on bands as narrow as its electrons', whose masses depend strongly on the functional, and whose real carriers often hop as small polarons."}, "notes": ["A carrier's mass is the harmonic mean over directions.", "The distance to the next band is the least at one k-point, among the states within 0.1 eV of the edge.", "A density-of-states mass is that of one band with both spins which would hold as many carriers.", "The moments are held in their order, which a real crystal may have lost at 300 K. Another order, even of nearly the same energy, can halve or double a heavy mass.", "In reality an actinide's 5f bands are much changed by spin–orbit coupling and by correlation, which are left out, so the figures for any edge that is made of them are only a rough guide.", "Coordinates of k are in the reciprocal axes of the conventional cell.", "The remaining notes are on the crystal's structure and ground state.", "A partly filled 5f shell has several states in r²SCAN, and a calculation can end in one that is up to 0.1 eV per atom above the lowest, with another gap and another ranking of the magnetic orders.", "The ground state's moments on neptunium are the spins alone, without the orbital moments that spin–orbit coupling brings. The real moments on neptunium, and their order, may be quite different, or they may vanish.", "r²SCAN puts the filled 5f levels of neptunium too high and the empty ones too low, so the real gap may be much wider than r²SCAN's.", "r²SCAN+rVV10 can choose the wrong magnetic order, or give one to a crystal that really has none."], "caution": "Some of these results are doubtful; see the notes after them.", "structure": {"cell": {"a": 4.099, "b": 13.528, "c": 10.641}, "sites": [["Na", "4c", 0, 0.2404, 0.25], ["Au", "4c", 0, 0.5365, 0.25], ["Np", "4a", 0, 0, 0], ["Se", "4c", 0, 0.9126, 0.25], ["Se", "8f", 0, 0.3587, 0.5516]], "relaxed_in": "r²SCAN+rVV10", "starting_structure": "a calculated one from the Open Quantum Materials Database"}, "values": {"electron_mass_mₑ": 4.2, "electron_masses_by_direction_mₑ": {"along a": 2.6, "along c": 4.2, "along b": 12}, "electron_density_of_states_mass_mₑ": 6.2, "effective_density_of_conduction_states_at_300_K_per_cm3": 3.8e+20, "conduction_bottom_at": "near k = (0.31, 1, 0)", "distance_to_the_next_conduction_band_of_its_spin_eV": 0.0, "distance_to_the_conduction_bottom_of_the_other_spin_eV": 0.83, "hole_mass_mₑ": 0.95, "hole_masses_by_direction_mₑ": {"along a": 0.39, "along c": 1.6, "along b": 38}, "hole_density_of_states_mass_mₑ": 1.5, "effective_density_of_valence_states_at_300_K_per_cm3": 4.4e+19, "valence_top_at": "Γ", "distance_to_the_next_valence_band_of_its_spin_eV": 0.14, "distance_to_the_valence_top_of_the_other_spin_eV": 0.07}, "ground_state": {"method": "r²SCAN+rVV10", "program": "dft", "energy_above_hull_meV_per_atom": null, "magnetic_order": "ferromagnetic", "kind_of_order_is_decided_in_this_method": false}, "notes_on_the_results": {"notes": ["The gap of these bands, 0.67 eV, is well under HSE06's, 1.23, so their edges may be other states than the real ones, or have other shapes.", "The remaining notes are on the crystal's structure and ground state.", "The magnetic order is undecided, since the states that were compared may fill their orbitals differently.", "Two rougher runs on one structure, from the same starting spins, ended 30 meV per atom apart, probably in different states of the electrons, so the differences between the crystal's magnetic orders are in doubt."]}, "run_times": {"this_property": ["r²SCAN+rVV10 single point with band energies, 7 runs (12 atoms, 144 k-points, spin-polarised): from 2.5 min to 6.8 min (both of those: bands at 320 k-points) on 16 vCPUs, summing to 37 min.", "BoltzTraP2, band interpolation and Boltzmann transport (12 atoms, 14 bands, 682 irreducible k-points): 30 s on 4 vCPUs (AMD EPYC).", "Together these used 10 vCPU-hours."]}}